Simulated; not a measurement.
{"formula": "LiLa2SbO6", "space_group": "P2_1/c", "property": "large polarons", "method": {"name": "r²SCAN, by Fröhlich's model and Feynman's solution of it, from the band masses, the Born charges and the vibrations at Γ", "program": "dft", "known_error": "In our tests on six simple semiconductors and halides, the electrons' coupling lay within 20% of the value that follows from measurements in five (listed by Devreese, arXiv:cond-mat/0004497) and was half of it in CuCl (whose measured phonon we took from memory), and holes, edges of d or f bands and compounds of Pb, Bi or Po weren't tested."}, "notes": ["Spin–orbit coupling is left out. Where an edge is made of the levels of Sb, other than s levels, it can change that carrier's mass severalfold, and the other values change with the mass.", "Masses are in electron masses, at the polar phonons' energy from each band edge, and α is the Fröhlich coupling. The model leaves out short-range forces, which can trap a carrier whatever its α.", "Here k is in the reciprocal vectors of the cell that is given.", "The remaining notes are on the crystal's structure and ground state.", "The gap in r²SCAN is typically 20 to 30% too narrow, by our tests."], "values": {"electron_frohlich_coupling": 3.17, "electron_polaron_binding_meV": 203, "electron_polaron_mass_m_e": 2.2, "hole_frohlich_coupling": null, "hole_polaron_binding_meV": null, "hole_polaron_mass_m_e": null, "mean_longitudinal_polar_phonon_meV": 61}, "structure": {"cell": {"a": 5.625, "b": 5.734, "c": 9.744, "beta": 125.01}, "sites": [["Li", "2a", 0, 0, 0], ["La", "4e", 0.2383, 0.0452, 0.749], ["Sb", "2d", 0.5, 0, 0.5], ["O", "4e", 0.1725, 0.1969, 0.4549], ["O", "4e", 0.2566, 0.718, 0.4507], ["O", "4e", 0.349, 0.0264, 0.2598]], "relaxed_in": "r²SCAN", "starting_structure": "a measured one from the Crystallography Open Database"}, "ground_state": {"method": "r²SCAN", "program": "dft", "energy_above_hull_meV_per_atom": 0, "magnetic_order": "none"}, "notes_on_the_results": {"notes": ["ε∞ is 4.14 and ε₀ is 21.4, and 1/ε∞ − 1/ε₀, as a mean over directions, is 0.195. The longitudinal polar modes that screen most lie between 26 and 83 meV. One mean stands for them only roughly.", "Electrons, at Γ: the conductivity mass is 1.1, and α uses ⟨√m⟩² = 1.1. Summed over the polar modes, α is 3.17, and with a mean phonon of 61 meV the length √(ħ/2mω) is 7.4 Å. The polaron is bound by 203 meV, and its mass is 2.2.", "Holes, at the zone-boundary point k = (0.5, 0, 0): the conductivity mass is 1.9, and α uses ⟨√m⟩² = 2.1. Summed over the polar modes, α is 4.32, and with a mean phonon of 61 meV the length √(ħ/2mω) is 5.4 Å. The polaron is bound by 282 meV, and its mass is 5.7. So heavy a carrier, with so short a length, may really be a small polaron, which this model doesn't describe. None of these numbers for the holes counts as a value, since in r²SCAN another valley at a point near k = (0.49, 0.49, −0.48), or a flat stretch of the band, lies within 0.05 eV of their edge, and the model leaves that out."]}, "run_times": {"this_property": ["r²SCAN DFPT Γ-point phonons, permittivity and Born charges with their ground state (20 atoms, 36 k-points, further k-points of its own for the field's response): 40 s on 16 vCPUs (AMD EPYC).", "r²SCAN single point with band energies, 5 runs (20 atoms, 36 k-points): from 8 s (bands at 49 k-points) to 12 s (bands at 32 k-points) on 16 vCPUs (AMD EPYC), summing to 50 s.", "Together these used 24 vCPU-minutes."]}}